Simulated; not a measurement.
{"fragment": "AlH(Me-amd)", "formula": "AlC4H10N2", "abbreviations": {"Me-amd": "N,N'-dimethylacetamidinate, C4H9N2"}, "face": "θ-CuAl₂(101)", "about": "Part of a network of reactions for the thermal atomic layer deposition of CuAl2 on itself. The slab was cut from the crystal at rev-vdW-DF2's lattice (a = 6.044, c = 4.870 Å), and is 6.3 Å thick, with its lowest 42% of atoms held and Al and Cu outermost. In rev-vdW-DF2 its surface energy is 20% above that of the lowest face that was tried, (001), at chemical potentials midway between those of the film's equilibria with its two neighbouring solids. In rev-vdW-DF2's tests of this slab with Cl, CO and an adatom, a finer k-mesh than the energies' moved an energy of adsorption by up to 0.03 eV (2.5%), a wider cell (where the site was the same) by 0.01 eV (1.1%), and more held layers by 0.11 eV (10.4%), where the percentages are of those energies' mean size. By rev-vdW-DF2's static energies this ending would take up more Al even at the film's Al-poor limit, so a lone fragment here binds to a face that would probably be partly covered. The film is taken to be this form of the crystal, though it may grow in another, or be amorphous.", "method": "Plane-wave PAW DFT. rev-vdW-DF2 made the structures and vibrations, from starts that learned potentials proposed, and r²SCAN+rVV10, optB88-vdW and RPBE are single points on those structures. optB88-vdW is close kin to rev-vdW-DF2, so their agreement shows little, and RPBE has no dispersion, so it binds large fragments too weakly. A star marks what is adsorbed. Each fragment is alone in its cell on a clean face, where a film that grows is crowded and rough. Energies are electronic, with no zero-point energy unless they say so. The slab is Al48Cu24, with its lowest 30 atoms held, in a cell of 1.41 nm² by 25 Å, with a dipole correction. Its k-mesh is 2×2 shifted for structures and 3×3 shifted for energies, which are extrapolated from a Gaussian smearing of 0.2 eV. Each energy had a search for lower electronic states. rev-vdW-DF2's also tested for a magnet, and the other methods have spin only where it found one. Free molecules and solids were relaxed in rev-vdW-DF2 too, in cells and meshes of their own, and each method has one cutoff for them and the slab. Atoms count as bonded within 1.22 times the sum of their covalent radii plus 0.1 Å, and hollows of different stacking aren't told apart. Wavenumbers are with the slab held still, so by the reduced mass the stretch of a bond to one of its atoms is too low, by up to about half where that atom is much the lighter.", "search": "The learned potential PET-MAD relaxed 112 starts, which were made by docking it at random sites. It then tried 96 changes to the lowest. Another learned potential relaxed 144 more starts. DFT relaxed 5 of the proposed structures.", "known_errors": ["Against 9 binding energies of H, O and small molecules on Ru, Rh and Ir, derived from measurements, the mean absolute error was 0.33 eV (29% of the mean size) in rev-vdW-DF2, 0.49 (43%) in r²SCAN+rVV10, 0.33 (29%) in optB88-vdW and 0.29 (25%) in RPBE. In rev-vdW-DF2, all of them were too strong. RPBE's error is mostly that of NH₃ and two alkanes, which it binds too weakly or not at all. In rev-vdW-DF2, 7 differences between them of over 0.2 eV (0.61 on average) were 25% off, and 100% had the right sign. So rev-vdW-DF2 missed our pass mark (0.2 eV and 25%, with differences under 50% off and 85% right in sign). Trends between faces are barely tested. No measured case had a halogen, a precursor or a large ligand, or was on Mo or a compound.", "In all 26 whole reactions that were checked against tabulated enthalpies (of metal halides, carbonyls and RuO₄), all four methods put the way from the gaseous precursor to the film too far uphill, by a mean 1.6 to 1.9 eV a molecule (47% to 57% of the mean size). Their spread doesn't show this error, and how it's shared among the steps is unknown.", "A random 75 early fragments were searched again, about three times as hard and from another seed. In rev-vdW-DF2 that found a state over 0.1 eV lower (3% of a mean formation energy) in 6 of them, by at most 0.8 eV. The larger ones among them had had about 50 to 65 starts on PET-MAD, where later ones have 112."], "first_starts_that_became_something_else_on_PET-MAD": {"Al(Me-amd)* + H*": 17, "Al(HMe-amd)*": 1}, "formation_energy_eV": {"reaction": "Al(solid) + 4 CH4(g) + 2 NH3(g) → AlH(Me-amd)* + 6 H2(g)", "rev-vdW-DF2": 2.63, "r²SCAN+rVV10": 2.95, "optB88-vdW": 2.35, "RPBE": 4.58, "range": "2.23 eV, 71% of their mean size (0.60 eV without RPBE)", "signs": "agree"}, "in_rev-vdW-DF2": {"bonded": "Al to 1 Al and 1 Cu; N to 1 Al", "bonds_to_the_slab_Å": {"Al1–Cu(s)": [2.36], "Al1–Al(s)": [2.91], "N6–Al(s)": [2.07]}, "own_bonds_Å": {"Al1–N6": 2.07, "C2–N6": 1.48, "Al1–C7": 2.46, "N6–C7": 1.4, "C7–C8": 1.49, "Al1–N12": 1.97, "C7–N12": 1.31, "N12–C13": 1.45, "Al1–H17": 1.59}, "bader_charge_e": 0.38, "bader_charges_e": {"Al1": 2.06, "C2": 0.3, "N6": -1.47, "C7": 0.94, "C8": 0.0, "N12": -1.34, "C13": 0.33}, "work_function_eV": {"clean": 4.6, "with_it": 3.65}, "d_band_centre_of_the_bonded_atoms_when_clean_eV": -3.3, "largest_move_of_a_slab_atom_Å": 0.11, "poses_and_their_eV_above_it_on_the_structures_mesh": [["Al to 1 Al and 1 Cu; N to 1 Al", 0.0], ["Al to 4 Al and 1 Cu; N to 1 Al; H to 1 Al", 0.06], ["Al to 2 Al and 1 Cu; N to 1 Al (×2); C to 1 Al and 1 Cu", 0.19], ["Al to 2 Al and 1 Cu; N to 1 Al", 0.25], ["Al to 5 Al and 1 Cu; N to 1 Al; H to 1 Al", 0.31]], "structure_Å": "Al1 0.00 0.00 1.92; C2 2.58 -1.84 2.51; H3 2.62 -1.52 3.56; H4 3.26 -1.20 1.93; H5 2.93 -2.88 2.42; N6 1.21 -1.68 1.98; C7 0.18 -2.34 2.65; C8 0.31 -3.76 3.10; H9 0.76 -4.36 2.30; H10 -0.66 -4.19 3.37; H11 0.98 -3.82 3.97; N12 -0.87 -1.56 2.76; C13 -2.17 -2.00 3.22; H14 -2.57 -2.82 2.60; H15 -2.87 -1.16 3.15; H16 -2.13 -2.33 4.27; H17 0.46 1.03 3.04; Cu(s) -0.60 -0.02 -0.37; Al(s) 1.02 -1.86 -0.07"}, "run_times": ["a search for a fragment's poses with the learned potential PET-MAD (89 atoms): 1,015 s on 16 vCPUs (Intel Xeon).", "relaxations with a learned potential, and not DFT (89 atoms): 24 s on one shared H100.", "rev-vdW-DF2 relaxation of a slab, 6 runs (72 to 89 atoms): 53 to 761 s each on 16 vCPUs (AMD EPYC, Intel Xeon).", "rev-vdW-DF2 single point on a slab, with a search for lower electronic states, 4 runs (72 to 89 atoms): 18 to 295 s each on 16 vCPUs (AMD EPYC, Intel Xeon).", "r²SCAN+rVV10 single point on a slab, with a search for lower electronic states, 2 runs (72 to 89 atoms): 109 to 322 s each on 16 vCPUs (AMD EPYC, Intel Xeon).", "optB88-vdW single point on a slab, with a search for lower electronic states, 2 runs (72 to 89 atoms): 32 to 68 s each on 16 vCPUs (AMD EPYC, Intel Xeon).", "RPBE single point on a slab, with a search for lower electronic states, 2 runs (72 to 89 atoms): 27 to 70 s each on 16 vCPUs (AMD EPYC, Intel Xeon).", "rev-vdW-DF2 force constants of an adsorbate by finite differences in the DFT code, 3 runs (89 atoms): 517 to 996 s each on 16 vCPUs (AMD EPYC, Intel Xeon)."]}